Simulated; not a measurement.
{"formula": "LiGaO2", "space_group": "Pna2_1", "property": "the electronic permittivity and Born charges in a chosen functional, on the same structure", "method": {"name": "the electrons' response, starting from the crystal as relaxed in r²SCAN", "program": "our DFT code", "settings": {"functional": "pbesol"}, "run_in": "PBEsol", "as_run": ["Our DFT code calculated the response to a field by perturbation theory in PBEsol, on the structure from r²SCAN."], "by_quantity": ["birefringence: PBEsol, on the structure from r²SCAN, of the electrons alone, at long wavelengths; in size", "electronic permittivity: PBEsol, on the structure from r²SCAN", "refractive index: PBEsol, on the structure from r²SCAN, of the electrons alone, at long wavelengths"], "in_general": "Perturbation theory in the chosen functional, with no U, gives the electrons' response to a uniform field, with local fields and exchange and correlation. The structure and magnetic order stay the ground state's, so a difference between functionals is the electrons' alone. Against about 20 crystals' measurements, the mean permittivity in PBEsol was typically 10% high, in r²SCAN 4% high and in HSE06 2% off, more at narrow gaps. Our DFT code, or in a repeat VASP, gives the permittivity and the Born charges, and our own scripts impose the crystal's symmetry and the charges' sum rule, and take square roots for the indices."}, "notes": ["Our DFT code calculated the response to a field by perturbation theory in PBEsol, on the structure from r²SCAN."], "values": {"electronic_permittivity_in_PBEsol": 3.34, "refractive_index_in_PBEsol": 1.829, "birefringence_in_PBEsol": 0.036}, "structure": {"cell": {"a": 5.394, "b": 6.35, "c": 5.007}, "sites": [["Li", "4a", 0.0821, 0.1243, 0], ["Ga", "4a", 0.0828, 0.6261, -0.0042], ["O", "4a", 0.07, 0.6133, 0.6258], ["O", "4a", 0.0911, 0.1374, 0.6053]], "relaxed_in": "r²SCAN", "starting_structure": "a measured one from the Crystallography Open Database"}, "notes_on_the_results": {"notes": ["Electronic permittivity ε∞, with the ions held: 3.39 along a, 3.26 along b and 3.39 along c, with a mean of 3.34. Well below the gap and above the vibrations, the mean gives a refractive index of 1.829, and the birefringence is 0.036.", "Born charges in e, as means over directions: Li +1.02, Ga +2.66, O1 −1.84 (principal values −2.43, −1.66 and −1.42), O2 −1.84 (principal values −2.42, −1.67 and −1.45)."]}, "run_times": {"this_calculation": ["Our DFT code, PBEsol single point (16 atoms, 54 k-points): 10 s on 4 vCPUs (AMD EPYC).", "Our DFT code, PBEsol DFPT permittivity and Born charges with their ground state (16 atoms, 54 k-points, 96-point k-mesh for the field's response in a reduced basis): 37 s on 16 vCPUs (AMD EPYC).", "Together these used 11 vCPU-minutes."]}}